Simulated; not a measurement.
{"material": "amorphous SiO₂/largely crystalline HfO₂ with an oxide layer of 75% Zr and 25% Sn", "family": "dipole layers between amorphous silica and largely crystalline hafnia", "design": {"dopant": "Zr", "codopant": "Sn", "share": 25}, "added_cations_1e14_per_cm2": {"Sn": 1.81, "Zr": 5.44}, "method": "Learned potentials made this structure. NEP89 quenched the two films, and PET-MAD relaxed them, and then, with every mass set to 25 u, melted the middle of the stack at 5000 K, held it at 3200 K for 4.5 ps, cooled it to 1400 K in 9 ps and then to 100 K, and relaxed it. r²SCAN at 500 eV (PAW, Γ point, dipole correction) then relaxed it for up to 12 steps, towards 0.12 eV/Å. Atoms tagged 0 stayed where the potentials put them, and those tagged 2 moved as one body. The undoped stacks' and crystalline oxides' values were calculated beforehand in the DFT code, with the same PAW files. A threshold shift is the vacuum step of a blank, which is the same stack with a layer of HfO₂, less this stack's.", "check_against_measurements": "This method missed its check: for six elements, differences between mean shifts were 0.32 V off, where 0.25 was allowed and predicting no change gives 0.44. That supports a large change's direction, and not its size. The other quantities are unchecked. No measured shift was compared for Sn. No measured shift was compared for Zr.", "limits": "There is no silicon channel, gate metal or fixed charge, and the layer was put at the interface by hand. The potentials have no explicit long-range electrostatics. PET-MAD's energies favour large dipoles more than r²SCAN's do, so it probably exaggerates differences between layers. The slab's free faces can set its gap. The melt's height is fixed by an assumed volume for each oxide, which the added thickness mostly repeats.", "note": "This is one small glass. Its step scatters from glass to glass by 0.6 to 1.2 V, depending on the layer, so only the mean of many is a prediction. A state's shares are as the DFT code divides it among the atoms, and another division would give other shares.", "zero_of_the_shifts": "The blank only adds HfO₂ to HfO₂, which should shift nothing, yet its vacuum step lies 0.26 ± 0.05 V from that of the stack with no layer, for an unknown cause. So the zero of these shifts is unsure by about that much, and those from the blank were mostly more negative than the measured ones. This layer's mean shift is negative from the blank and positive from the stack with no layer, so the calculation doesn't show which way it moves a threshold.", "threshold_shift_of_all_cells_V": {"mean": -0.15, "standard_error": 0.069, "cells": 124, "mean_from_the_stack_with_no_layer": 0.107}, "r2SCAN": {"vacuum_step_hafnia_less_silica_eV": -1.91, "slab_gap_eV": 3.899, "highest_filled_state_shares": {"O": 0.97, "Si": 0.03, "Hf": 0.0, "Zr": 0.0, "Sn": 0.0}, "lowest_empty_state_shares": {"O": 0.43, "Si": 0.01, "Hf": 0.03, "Zr": 0.32, "Sn": 0.21}, "threshold_shift_V": 0.482, "largest_force_left_eV_per_angstrom": 0.09, "dopants": {"Sn": {"effective_coordination_number": 4.73, "oxygen_bond_angstrom": 2.019, "share_of_its_oxygens_on_Si": 0.3, "share_of_its_oxygens_on_Hf": 0.3}, "Zr": {"effective_coordination_number": 5.43, "oxygen_bond_angstrom": 2.095, "share_of_its_oxygens_on_Si": 0.3, "share_of_its_oxygens_on_Hf": 0.48}}, "Si_O_Si_bridges": 43, "oxygens_on_one_Si": 10, "O_O_bonds": 0}, "structure_from_the_learned_potentials": {"cell_angstrom": [10.5, 10.5, 29.0], "elements": "O Si Si Si O O O Si O O O Si Si O Si O Si Si Si O Si O O Si O O O Si Si O O O O O Si O O Si O O Si O O O O Si O O Si O O O O Si O Si O O O Si Si O O Si O O O O O O O O O O O O O O O Hf O O O Hf O O O Hf O O Hf O Hf O O O O Hf O O O Hf O O Hf O O Hf Hf Hf O O O Hf O Hf O O O O O Hf Hf Hf Hf O O O Hf Hf O O Hf O O O Hf Hf Hf O Hf O O O O O O Zr Zr O O O O O O O O Sn Zr O Sn Zr O O O Zr O Zr", "tags": "001111000001101110010001101001100011101001111100110101001111100011011110122121111112121212212111211222211221211221212212121221111222122211212221111111111111111111111111", "positions_angstrom": [[3.377, 3.662, 5.78], [4.443, 4.417, 6.763], [7.526, 7.163, 8.328], [4.235, 9.644, 14.755], [9.342, 9.622, 14.184], [1.993, 6.831, 11.664], [4.053, 10.207, 8.228], [3.452, 9.07, 7.225], [10.32, 10.194, 5.593], [0.429, 7.787, 6.876], [9.6, 4.135, 7.091], [3.144, 0.1, 11.986], [4.983, 0.195, 9.475], [0.727, 4.237, 5.136], [3.389, 3.126, 12.423], [5.092, 1.796, 9.352], [1.16, 8.15, 11.197], [1.226, 7.245, 8.225], [0.24, 4.218, 8.21], [1.286, 6.287, 14.084], [5.361, 7.169, 6.708], [0.87, 9.965, 8.048], [9.397, 2.346, 5.102], [9.085, 9.141, 12.603], [0.393, 1.162, 10.171], [4.699, 8.564, 6.321], [9.336, 2.695, 11.717], [9.644, 3.925, 5.504], [10.428, 0.563, 8.723], [1.986, 9.532, 11.514], [9.019, 10.387, 9.13], [4.219, 6.012, 6.641], [7.773, 5.666, 7.735], [6.551, 6.678, 5.716], [10.088, 1.243, 11.628], [4.106, 3.61, 11.032], [10.288, 3.825, 9.67], [0.819, 9.331, 6.548], [6.318, 3.003, 15.706], [2.749, 7.837, 8.063], [1.814, 3.294, 5.982], [8.012, 8.546, 7.52], [0.372, 1.155, 13.049], [5.194, 10.391, 15.898], [2.3, 4.286, 12.651], [1.425, 5.63, 12.625], [6.019, 4.172, 6.371], [0.948, 5.666, 8.321], [7.855, 9.342, 8.975], [6.458, 10.059, 9.321], [9.992, 1.498, 7.47], [10.274, 8.214, 12.056], [1.41, 1.772, 5.572], [4.829, 3.364, 9.6], [2.364, 9.515, 6.097], [7.235, 5.285, 6.226], [3.479, 10.444, 13.572], [6.196, 4.22, 9.69], [0.741, 7.891, 9.651], [9.635, 4.176, 11.103], [6.736, 4.689, 11.137], [4.112, 3.984, 8.288], [5.928, 7.349, 8.236], [10.37, 1.303, 5.888], [6.022, 6.008, 11.715], [5.401, 8.876, 13.932], [1.483, 3.366, 7.58], [7.961, 7.848, 9.767], [4.369, 10.318, 10.94], [8.297, 5.026, 10.91], [0.006, 5.11, 12.061], [8.346, 4.826, 5.109], [4.109, 2.166, 17.629], [3.409, 5.311, 22.08], [10.408, 0.06, 22.077], [8.621, 9.174, 19.931], [6.907, 7.838, 21.89], [5.229, 3.862, 20.104], [6.95, 6.562, 18.26], [3.451, 8.211, 19.763], [5.235, 6.721, 20.29], [1.692, 1.804, 20.08], [6.924, 9.414, 18.022], [10.408, 3.837, 23.466], [1.64, 9.063, 19.459], [8.657, 2.543, 23.837], [7.026, 4.04, 18.274], [1.658, 1.174, 22.36], [0.297, 4.308, 18.792], [5.157, 7.796, 23.846], [3.409, 3.836, 23.463], [2.783, 1.684, 11.942], [5.16, 1.173, 22.36], [7.062, 0.933, 13.796], [1.664, 6.641, 20.186], [5.203, 9.233, 19.787], [3.407, 2.584, 21.876], [8.619, 0.05, 18.358], [5.142, 1.322, 20.05], [1.662, 4.983, 23.897], [3.408, 0.058, 22.074], [8.658, 6.429, 22.377], [1.657, 2.543, 23.831], [4.427, 6.374, 14.293], [1.686, 5.777, 18.282], [8.658, 10.24, 23.894], [10.409, 5.313, 22.084], [6.908, 8.058, 19.707], [10.407, 9.093, 23.472], [1.678, 9.344, 17.2], [6.953, 1.488, 18.143], [5.158, 2.542, 23.832], [10.401, 2.588, 21.879], [8.818, 5.302, 18.787], [5.159, 4.982, 23.896], [10.37, 8.112, 19.748], [10.399, 7.84, 21.891], [8.655, 7.797, 23.852], [3.461, 9.761, 18.044], [6.907, 2.586, 21.877], [8.67, 3.84, 20.164], [8.658, 1.176, 22.362], [6.91, 2.718, 19.815], [5.16, 6.425, 22.374], [6.91, 3.835, 23.465], [10.243, 9.447, 17.962], [3.614, 6.841, 18.33], [9.637, 1.939, 17.939], [5.253, 0.137, 18.123], [3.408, 9.091, 23.469], [6.91, 5.311, 22.082], [1.659, 10.238, 23.891], [10.324, 2.618, 19.749], [5.157, 10.238, 23.892], [1.655, 7.797, 23.844], [8.66, 4.984, 23.898], [5.073, 5.38, 18.776], [3.543, 2.623, 19.656], [6.908, 9.091, 23.472], [2.631, 4.813, 16.286], [1.658, 6.426, 22.374], [6.909, 0.058, 22.077], [3.406, 7.836, 21.889], [8.586, 6.67, 20.294], [3.1, 8.733, 15.488], [10.241, 6.713, 18.359], [7.056, 5.13, 14.218], [10.121, 0.872, 14.882], [8.086, 2.722, 16.778], [1.13, 0.35, 16.006], [7.123, 7.554, 15.381], [5.159, 5.122, 16.721], [8.749, 4.794, 16.726], [6.596, 3.354, 12.061], [7.637, 8.486, 12.876], [8.966, 2.688, 14.883], [4.122, 3.041, 13.918], [2.764, 6.648, 15.311], [4.193, 3.47, 15.966], [3.128, 4.42, 18.93], [7.161, 2.952, 13.847], [6.141, 6.945, 13.444], [8.659, 1.29, 20.192], [8.388, 0.445, 16.206], [9.027, 0.004, 11.711], [7.192, 9.774, 14.778], [1.574, 7.314, 16.819], [7.052, 5.764, 16.155]]}, "structure_after_r2SCAN": {"cell_angstrom": [10.5, 10.5, 29.0], "elements": "O Si Si Si O O O Si O O O Si Si O Si O Si Si Si O Si O O Si O O O Si Si O O O O O Si O O Si O O Si O O O O Si O O Si O O O O Si O Si O O O Si Si O O Si O O O O O O O O O O O O O O O Hf O O O Hf O O O Hf O O Hf O Hf O O O O Hf O O O Hf O O Hf O O Hf Hf Hf O O O Hf O Hf O O O O O Hf Hf Hf Hf O O O Hf Hf O O Hf O O O Hf Hf Hf O Hf O O O O O O Zr Zr O O O O O O O O Sn Zr O Sn Zr O O O Zr O Zr", "tags": "001111000001101110010001101001100011101001111100110101001111100011011110122121111112121212212111211222211221211221212212121221111222122211212221111111111111111111111111", "positions_angstrom": [[3.377, 3.662, 5.78], [4.443, 4.417, 6.763], [7.528, 7.163, 8.316], [4.391, 9.374, 14.628], [9.49, 9.357, 14.114], [2.08, 6.588, 11.533], [4.053, 10.207, 8.228], [3.452, 9.07, 7.225], [10.32, 10.194, 5.593], [0.429, 7.787, 6.876], [9.6, 4.135, 7.091], [3.254, -0.062, 11.959], [5.02, 0.138, 9.448], [0.727, 4.237, 5.136], [3.469, 2.956, 12.351], [5.08, 1.73, 9.314], [1.284, 7.966, 11.179], [1.226, 7.245, 8.225], [0.24, 4.218, 8.21], [1.434, 6.135, 13.996], [5.361, 7.169, 6.708], [0.87, 9.965, 8.048], [9.397, 2.346, 5.102], [9.23, 8.894, 12.542], [0.476, 1.071, 10.17], [4.699, 8.564, 6.321], [9.393, 2.5, 11.721], [9.644, 3.925, 5.504], [10.428, 0.563, 8.723], [2.12, 9.323, 11.548], [9.015, 10.413, 9.133], [4.219, 6.012, 6.641], [7.773, 5.666, 7.735], [6.551, 6.678, 5.716], [10.182, 1.056, 11.614], [4.146, 3.532, 10.984], [10.341, 3.709, 9.655], [0.819, 9.331, 6.548], [6.476, 2.679, 15.52], [2.749, 7.837, 8.063], [1.814, 3.294, 5.982], [8.034, 8.535, 7.506], [0.505, 0.938, 13.001], [5.384, 10.05, 15.779], [2.36, 4.077, 12.648], [1.511, 5.434, 12.554], [6.019, 4.172, 6.371], [0.948, 5.666, 8.321], [7.894, 9.329, 8.958], [6.494, 10.035, 9.274], [9.992, 1.498, 7.47], [10.427, 7.956, 12.069], [1.41, 1.772, 5.572], [4.848, 3.292, 9.542], [2.364, 9.515, 6.097], [7.235, 5.285, 6.226], [3.648, 10.294, 13.532], [6.274, 4.046, 9.595], [0.765, 7.87, 9.655], [9.699, 3.989, 11.1], [6.794, 4.453, 11.06], [4.112, 3.984, 8.288], [5.928, 7.349, 8.236], [10.37, 1.303, 5.888], [6.068, 5.773, 11.609], [5.518, 8.603, 13.763], [1.483, 3.366, 7.58], [7.996, 7.835, 9.751], [4.463, 10.186, 10.905], [8.352, 4.815, 10.916], [0.068, 4.917, 12.059], [8.346, 4.826, 5.109], [4.317, 1.791, 17.47], [3.643, 4.917, 21.885], [10.642, -0.334, 21.882], [8.829, 8.793, 19.757], [7.142, 7.444, 21.694], [5.443, 3.476, 19.937], [7.174, 6.186, 18.076], [3.654, 7.83, 19.575], [5.472, 6.334, 20.105], [1.909, 1.43, 19.886], [7.132, 9.035, 17.85], [10.643, 3.443, 23.27], [1.839, 8.712, 19.316], [8.891, 2.149, 23.642], [7.226, 3.665, 18.107], [1.893, 0.78, 22.164], [0.522, 3.921, 18.584], [5.392, 7.402, 23.65], [3.643, 3.441, 23.267], [2.868, 1.514, 11.874], [5.394, 0.778, 22.164], [7.174, 0.64, 13.654], [1.905, 6.266, 19.99], [5.422, 8.844, 19.626], [3.641, 2.19, 21.681], [8.815, -0.325, 18.185], [5.356, 0.942, 19.88], [1.896, 4.589, 23.701], [3.643, -0.337, 21.878], [8.893, 6.035, 22.181], [1.892, 2.149, 23.635], [4.624, 6.062, 14.215], [1.907, 5.391, 18.082], [8.893, 9.846, 23.698], [10.644, 4.919, 21.889], [7.127, 7.672, 19.521], [10.642, 8.698, 23.277], [1.877, 9.03, 17.058], [7.14, 1.114, 17.982], [5.393, 2.148, 23.636], [10.635, 2.194, 21.683], [9.047, 4.925, 18.588], [5.393, 4.588, 23.7], [10.577, 7.732, 19.56], [10.634, 7.446, 21.695], [8.89, 7.403, 23.656], [3.668, 9.387, 17.909], [7.141, 2.192, 21.682], [8.898, 3.456, 19.965], [8.892, 0.782, 22.167], [7.127, 2.344, 19.638], [5.395, 6.03, 22.178], [7.144, 3.441, 23.269], [10.44, 9.074, 17.795], [3.853, 6.464, 18.147], [9.82, 1.592, 17.725], [5.458, -0.248, 17.991], [3.643, 8.697, 23.273], [7.145, 4.917, 21.886], [1.894, 9.844, 23.695], [10.542, 2.24, 19.536], [5.392, 9.844, 23.696], [1.89, 7.402, 23.648], [8.895, 4.59, 23.702], [5.292, 4.996, 18.608], [3.757, 2.249, 19.474], [7.143, 8.696, 23.276], [2.804, 4.507, 16.142], [1.893, 6.032, 22.178], [7.144, -0.336, 21.882], [3.64, 7.442, 21.693], [8.812, 6.284, 20.101], [3.256, 8.444, 15.324], [10.462, 6.329, 18.175], [7.249, 4.832, 14.039], [10.307, 0.581, 14.833], [8.223, 2.375, 16.609], [1.358, 0.068, 15.906], [7.264, 7.272, 15.25], [5.363, 4.759, 16.561], [8.914, 4.45, 16.538], [6.627, 3.086, 11.938], [7.779, 8.239, 12.781], [9.108, 2.359, 14.726], [4.245, 2.816, 13.805], [2.958, 6.351, 15.189], [4.369, 3.134, 15.827], [3.352, 4.041, 18.744], [7.346, 2.65, 13.664], [6.294, 6.688, 13.32], [8.894, 0.906, 19.995], [8.54, 0.132, 16.064], [9.184, -0.234, 11.666], [7.327, 9.487, 14.652], [1.8, 7.007, 16.711], [7.239, 5.458, 15.973]]}, "run_times": ["melt and quench of 2 cells with the learned potential PET-MAD, 64 runs (168 atoms): 4,384 to 7,392 s each on 4 vCPUs (AMD EPYC).", "r²SCAN relaxation, 128 runs (168 atoms): 112 to 1,447 s each on 16 vCPUs (AMD EPYC, Intel Xeon).", "HSE06 single point, 4 runs (168 atoms): 461 to 690 s each on 16 vCPUs (AMD EPYC, Intel Xeon)."]}